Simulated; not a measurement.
{"material": "amorphous SiO₂/largely crystalline HfO₂ with an oxide layer of 75% Sn and 25% W", "family": "dipole layers between amorphous silica and largely crystalline hafnia", "design": {"dopant": "Sn", "codopant": "W", "share": 25}, "added_cations_1e14_per_cm2": {"Sn": 5.44, "W": 1.81}, "method": "Learned potentials made this structure. NEP89 quenched the two films, and PET-MAD relaxed them, and then, with every mass set to 25 u, melted the middle of the stack at 5000 K, held it at 3200 K for 4.5 ps, cooled it to 1400 K in 9 ps and then to 100 K, and relaxed it. r²SCAN at 500 eV (PAW, Γ point, dipole correction) then relaxed it for up to 12 steps, towards 0.12 eV/Å. Atoms tagged 0 stayed where the potentials put them, and those tagged 2 moved as one body. The undoped stacks' and crystalline oxides' values were calculated beforehand in the DFT code, with the same PAW files. A threshold shift is the vacuum step of a blank, which is the same stack with a layer of HfO₂, less this stack's.", "check_against_measurements": "This method missed its check: for six elements, differences between mean shifts were 0.32 V off, where 0.25 was allowed and predicting no change gives 0.44. That supports a large change's direction, and not its size. The other quantities are unchecked. No measured shift was compared for Sn. No measured shift was compared for W.", "limits": "There is no silicon channel, gate metal or fixed charge, and the layer was put at the interface by hand. The potentials have no explicit long-range electrostatics. PET-MAD's energies favour large dipoles more than r²SCAN's do, so it probably exaggerates differences between layers. The slab's free faces can set its gap. The melt's height is fixed by an assumed volume for each oxide, which the added thickness mostly repeats.", "note": "This is one small glass. Its step scatters from glass to glass by 0.6 to 1.2 V, depending on the layer, so only the mean of many is a prediction. A state's shares are as the DFT code divides it among the atoms, and another division would give other shares.", "zero_of_the_shifts": "The blank only adds HfO₂ to HfO₂, which should shift nothing, yet its vacuum step lies 0.26 ± 0.05 V from that of the stack with no layer, for an unknown cause. So the zero of these shifts is unsure by about that much, and those from the blank were mostly more negative than the measured ones. This layer's mean shift is negative from the blank and positive from the stack with no layer, so the calculation doesn't show which way it moves a threshold.", "threshold_shift_of_all_cells_V": {"mean": -0.111, "standard_error": 0.076, "cells": 116, "mean_from_the_stack_with_no_layer": 0.153}, "r2SCAN": {"vacuum_step_hafnia_less_silica_eV": -1.64, "slab_gap_eV": 2.964, "highest_filled_state_shares": {"O": 0.96, "Si": 0.0, "Hf": 0.03, "W": 0.0, "Sn": 0.01}, "lowest_empty_state_shares": {"O": 0.54, "Si": 0.01, "Hf": 0.06, "W": 0.12, "Sn": 0.27}, "threshold_shift_V": 0.641, "largest_force_left_eV_per_angstrom": 0.104, "dopants": {"Sn": {"effective_coordination_number": 5.45, "oxygen_bond_angstrom": 2.069, "share_of_its_oxygens_on_Si": 0.15, "share_of_its_oxygens_on_Hf": 0.81}, "W": {"effective_coordination_number": 4.61, "oxygen_bond_angstrom": 1.834, "share_of_its_oxygens_on_Si": 0.0, "share_of_its_oxygens_on_Hf": 0.8}}, "Si_O_Si_bridges": 46, "oxygens_on_one_Si": 4, "O_O_bonds": 0}, "structure_from_the_learned_potentials": {"cell_angstrom": [10.5, 10.5, 30.0], "elements": "O O Si Si Si Si O Si O O O Si O O O O O O O O Si Si Si Si O O O O O O O Si O O O O O O Si O Si O O O Si Si Si Si O O Si Si Si O O O Si O O O O O O Si Si Si O O O O O O Hf O O O Hf O Hf O O Hf Hf O Hf O O O O Hf O Hf Hf O O O O O O O O O O O O O O O O Hf O O Hf Hf O Hf O O O O Hf Hf Hf O Hf Hf Hf Hf O O O O O O Hf O O O O Hf Hf O O Hf O W O O Sn O O O O O O O Sn Sn O Sn W O O Sn O O O Sn O O", "tags": "01000011111001110101001001000010001001101101101111101111101100010011000011211122222122212221112211222121211111121222211212121221121122211211212111111111111111111111111111", "positions_angstrom": [[1.488, 1.186, 7.068], [3.586, 1.294, 10.193], [5.208, 3.607, 6.412], [2.001, 6.512, 8.633], [0.108, 1.765, 7.763], [2.524, 10.424, 6.842], [0.247, 3.838, 11.254], [7.962, 1.047, 11.976], [3.673, 2.886, 12.105], [3.185, 0.191, 12.76], [5.551, 6.988, 16.09], [10.142, 4.735, 8.063], [2.964, 9.984, 8.361], [9.412, 8.779, 10.6], [4.705, 9.568, 10.305], [7.996, 0.029, 13.272], [0.076, 7.246, 5.269], [2.279, 7.872, 12.633], [6.92, 10.474, 6.281], [0.848, 5.482, 18.704], [5.449, 0.636, 6.615], [6.545, 5.991, 6.554], [4.156, 4.376, 11.694], [3.738, 6.014, 6.277], [5.057, 3.62, 8.029], [6.722, 3.897, 10.039], [7.717, 6.801, 5.798], [5.443, 2.107, 5.936], [2.614, 6.814, 5.445], [1.752, 9.341, 5.911], [2.262, 7.059, 10.114], [5.653, 4.68, 9.092], [9.348, 0.839, 7.254], [1.266, 7.563, 7.637], [6.832, 8.138, 10.416], [9.539, 5.99, 7.242], [3.376, 6.123, 7.862], [4.554, 7.249, 11.405], [9.605, 4.967, 11.018], [9.103, 8.836, 6.384], [5.482, 8.521, 11.229], [0.162, 1.832, 9.375], [10.342, 3.314, 7.282], [9.42, 1.614, 11.701], [6.92, 3.842, 11.653], [9.23, 7.217, 6.198], [3.029, 1.44, 11.735], [7.34, 9.003, 13.43], [4.388, 4.836, 10.12], [9.233, 4.756, 9.433], [0.188, 2.248, 10.953], [4.172, 0.146, 9.24], [2.975, 6.92, 11.581], [8.312, 4.614, 11.938], [10.115, 6.44, 11.534], [2.17, 3.147, 17.554], [9.631, 7.934, 11.989], [7.96, 9.428, 8.478], [1.432, 1.571, 11.645], [7.492, 0.144, 10.723], [6.523, 4.466, 5.986], [3.907, 4.44, 5.85], [3.986, 0.092, 6.095], [7.957, 9.241, 10.045], [1.427, 7.761, 6.02], [8.323, 10.082, 7.052], [5.642, 4.536, 12.366], [3.0, 5.402, 12.172], [5.176, 6.732, 6.087], [1.083, 5.178, 8.673], [6.45, 5.825, 8.205], [5.37, 0.556, 8.234], [7.539, 7.06, 16.864], [7.693, 8.763, 15.006], [7.52, 4.298, 22.909], [8.104, 5.67, 15.382], [5.859, 9.891, 19.043], [9.139, 5.826, 17.584], [7.521, 8.079, 24.288], [0.525, 6.833, 22.706], [4.02, 4.304, 22.918], [5.771, 5.415, 23.192], [4.018, 8.082, 24.294], [8.862, 5.627, 20.789], [5.771, 0.171, 23.2], [0.52, 4.303, 22.918], [9.27, 1.534, 24.68], [8.714, 8.492, 20.045], [2.269, 1.538, 24.688], [4.02, 2.834, 24.312], [5.77, 1.536, 24.678], [0.556, 6.981, 17.028], [7.444, 7.107, 20.565], [7.717, 3.22, 15.904], [2.27, 9.231, 24.725], [2.27, 3.983, 24.731], [4.364, 3.115, 18.845], [5.775, 1.103, 17.216], [9.267, 3.979, 24.73], [0.523, 9.557, 22.908], [4.013, 1.585, 22.725], [4.327, 8.938, 17.765], [2.269, 6.788, 24.671], [7.148, 8.844, 17.894], [7.519, 1.581, 22.723], [2.664, 6.813, 16.787], [9.141, 0.389, 16.674], [5.786, 5.732, 21.066], [0.689, 8.583, 18.377], [4.097, 1.859, 20.643], [6.974, 2.297, 12.177], [4.008, 6.833, 22.708], [3.81, 1.771, 17.273], [0.522, 8.081, 24.293], [5.772, 9.226, 24.72], [2.27, 0.176, 23.206], [7.52, 9.553, 22.902], [2.854, 8.368, 20.023], [4.15, 5.674, 18.924], [4.019, 9.558, 22.908], [2.091, 9.911, 19.089], [0.52, 2.834, 24.312], [0.472, 1.633, 20.697], [9.271, 6.784, 24.66], [1.2, 1.94, 16.006], [9.27, 5.414, 23.192], [2.27, 5.421, 23.197], [3.962, 6.939, 20.619], [5.882, 0.497, 20.909], [5.773, 3.98, 24.731], [7.422, 3.306, 18.88], [2.227, 0.405, 21.012], [5.768, 6.786, 24.658], [0.522, 1.586, 22.725], [7.52, 2.832, 24.308], [2.583, 5.488, 21.0], [9.198, 0.631, 21.194], [9.269, 9.224, 24.718], [2.2, 2.836, 20.377], [7.622, 1.894, 20.648], [9.272, 0.17, 23.201], [5.703, 8.282, 20.266], [7.518, 6.827, 22.704], [9.281, 9.531, 18.492], [0.275, 5.508, 15.674], [9.325, 4.378, 15.946], [6.915, 6.157, 18.708], [9.761, 3.359, 17.54], [9.691, 9.502, 15.159], [2.215, 0.49, 17.291], [10.404, 8.896, 13.087], [9.31, 8.167, 16.838], [7.736, 0.636, 18.985], [0.731, 0.358, 14.711], [9.525, 3.01, 20.393], [5.81, 3.024, 20.908], [2.496, 4.433, 19.142], [5.824, 4.497, 19.397], [4.007, 0.528, 19.109], [7.671, 1.8, 17.23], [4.03, 7.874, 16.376], [10.292, 3.114, 15.014], [0.884, 8.374, 15.425], [9.5, 4.622, 19.186], [5.877, 9.034, 12.753], [3.032, 2.066, 15.44], [3.6, 8.903, 15.004], [1.932, 9.422, 13.765], [8.169, 7.824, 12.687], [0.256, 0.423, 19.14]]}, "structure_after_r2SCAN": {"cell_angstrom": [10.5, 10.5, 30.0], "elements": "O O Si Si Si Si O Si O O O Si O O O O O O O O Si Si Si Si O O O O O O O Si O O O O O O Si O Si O O O Si Si Si Si O O Si Si Si O O O Si O O O O O O Si Si Si O O O O O O Hf O O O Hf O Hf O O Hf Hf O Hf O O O O Hf O Hf Hf O O O O O O O O O O O O O O O O Hf O O Hf Hf O Hf O O O O Hf Hf Hf O Hf Hf Hf Hf O O O O O O Hf O O O O Hf Hf O O Hf O W O O Sn O O O O O O O Sn Sn O Sn W O O Sn O O O Sn O O", "tags": "01000011111001110101001001000010001001101101101111101111101100010011000011211122222122212221112211222121211111121222211212121221121122211211212111111111111111111111111111", "positions_angstrom": [[1.488, 1.186, 7.068], [3.638, 1.355, 10.146], [5.208, 3.607, 6.412], [2.001, 6.512, 8.633], [0.108, 1.765, 7.763], [2.524, 10.424, 6.842], [0.309, 3.848, 11.22], [8.019, 1.078, 11.949], [3.706, 2.966, 12.065], [3.38, 0.294, 12.7], [5.856, 6.944, 15.787], [10.142, 4.735, 8.063], [2.964, 9.984, 8.361], [9.453, 8.769, 10.545], [4.702, 9.583, 10.315], [8.091, 0.052, 13.243], [0.076, 7.246, 5.269], [2.307, 8.024, 12.485], [6.92, 10.474, 6.281], [1.135, 5.584, 18.366], [5.449, 0.636, 6.615], [6.545, 5.991, 6.554], [4.199, 4.454, 11.705], [3.738, 6.014, 6.277], [5.057, 3.62, 8.029], [6.721, 3.896, 10.043], [7.717, 6.801, 5.798], [5.443, 2.107, 5.936], [2.614, 6.814, 5.445], [1.752, 9.341, 5.911], [2.294, 7.054, 10.103], [5.653, 4.68, 9.092], [9.348, 0.839, 7.254], [1.266, 7.563, 7.637], [6.851, 8.155, 10.392], [9.539, 5.99, 7.242], [3.376, 6.123, 7.862], [4.61, 7.271, 11.419], [9.645, 4.957, 11.0], [9.103, 8.836, 6.384], [5.518, 8.552, 11.215], [0.188, 1.821, 9.372], [10.342, 3.314, 7.282], [9.475, 1.647, 11.694], [6.952, 3.854, 11.65], [9.23, 7.217, 6.198], [3.105, 1.52, 11.682], [7.411, 9.029, 13.373], [4.407, 4.889, 10.128], [9.232, 4.748, 9.431], [0.25, 2.254, 10.939], [4.172, 0.146, 9.24], [3.023, 6.971, 11.553], [8.36, 4.596, 11.928], [10.156, 6.434, 11.506], [2.491, 3.25, 17.298], [9.665, 7.93, 11.932], [7.96, 9.428, 8.478], [1.502, 1.57, 11.623], [7.547, 0.156, 10.716], [6.523, 4.466, 5.986], [3.907, 4.44, 5.85], [3.986, 0.092, 6.095], [7.988, 9.247, 10.033], [1.427, 7.761, 6.02], [8.323, 10.082, 7.052], [5.692, 4.573, 12.375], [3.056, 5.482, 12.216], [5.176, 6.732, 6.087], [1.083, 5.178, 8.673], [6.45, 5.825, 8.205], [5.37, 0.556, 8.234], [7.848, 7.17, 16.482], [7.818, 8.778, 14.92], [7.872, 4.434, 22.511], [8.54, 5.852, 14.911], [6.176, 9.983, 18.706], [9.421, 5.894, 17.179], [7.873, 8.215, 23.89], [0.878, 6.969, 22.308], [4.373, 4.44, 22.52], [6.123, 5.551, 22.794], [4.371, 8.218, 23.895], [9.19, 5.714, 20.342], [6.123, 0.307, 22.802], [0.873, 4.439, 22.52], [9.622, 1.669, 24.282], [9.079, 8.624, 19.758], [2.622, 1.674, 24.29], [4.372, 2.97, 23.914], [6.123, 1.671, 24.28], [0.886, 7.089, 16.753], [7.807, 7.206, 20.175], [8.028, 3.458, 15.655], [2.623, 9.366, 24.326], [2.623, 4.119, 24.333], [4.749, 3.226, 18.454], [6.069, 1.255, 16.752], [9.619, 4.115, 24.332], [0.876, 9.693, 22.51], [4.365, 1.721, 22.327], [4.719, 9.013, 17.41], [2.621, 6.924, 24.273], [7.5, 8.912, 17.627], [7.871, 1.717, 22.325], [2.976, 6.891, 16.561], [9.365, 0.508, 16.341], [6.137, 5.841, 20.682], [0.991, 8.686, 18.11], [4.471, 1.986, 20.24], [7.009, 2.307, 12.173], [4.361, 6.969, 22.309], [4.093, 1.918, 16.854], [0.875, 8.216, 23.895], [6.125, 9.362, 24.322], [2.623, 0.312, 22.808], [7.873, 9.689, 22.504], [3.255, 8.514, 19.614], [4.483, 5.789, 18.555], [4.371, 9.694, 22.51], [2.42, 10.038, 18.704], [0.872, 2.97, 23.914], [0.846, 1.76, 20.307], [9.624, 6.919, 24.262], [1.368, 2.135, 15.765], [9.623, 5.55, 22.794], [2.622, 5.556, 22.799], [4.333, 7.082, 20.234], [6.214, 0.618, 20.538], [6.126, 4.116, 24.332], [7.834, 3.465, 18.503], [2.557, 0.514, 20.606], [6.121, 6.922, 24.26], [0.874, 1.721, 22.327], [7.873, 2.968, 23.91], [2.916, 5.651, 20.618], [9.558, 0.751, 20.784], [9.621, 9.36, 24.32], [2.58, 2.974, 20.053], [7.994, 2.022, 20.266], [9.624, 0.306, 22.803], [6.058, 8.396, 19.937], [7.871, 6.963, 22.306], [9.606, 9.651, 18.206], [0.695, 5.601, 15.386], [9.692, 4.53, 15.478], [7.215, 6.269, 18.329], [10.245, 3.422, 17.043], [9.902, 9.608, 14.895], [2.547, 0.588, 16.906], [10.44, 8.904, 13.011], [9.636, 8.276, 16.53], [8.01, 0.777, 18.609], [0.909, 0.489, 14.492], [9.891, 3.12, 19.988], [6.188, 3.15, 20.508], [2.813, 4.582, 18.818], [6.169, 4.62, 19.011], [4.352, 0.656, 18.71], [7.934, 1.933, 16.847], [4.37, 7.885, 16.091], [10.555, 3.252, 14.508], [1.208, 8.537, 15.233], [9.796, 4.669, 18.733], [5.947, 9.095, 12.715], [3.169, 2.282, 15.106], [3.932, 8.898, 14.718], [2.179, 9.541, 13.691], [8.194, 7.838, 12.606], [0.59, 0.593, 18.716]]}, "run_times": ["melt and quench of 2 cells with the learned potential PET-MAD, 64 runs (170 atoms): 2,104 to 5,144 s each on 4 vCPUs (AMD EPYC, Intel Xeon).", "r²SCAN relaxation, 128 runs (170 atoms): 124 to 938 s each on 16 vCPUs (AMD EPYC, Intel Xeon).", "HSE06 single point, 3 runs (170 atoms): 432 to 1,078 s each on 16 vCPUs (AMD EPYC, Intel Xeon)."]}